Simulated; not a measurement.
{"formula": "Si2N3H", "space_group": "Cmc2_1", "property": "spin–orbit splittings at the band edges", "method": {"name": "r²SCAN with spin–orbit coupling", "program": "dft", "known_error": "In our tests on 11 semiconductors with no atom heavier than tellurium, r²SCAN's split-off energies were typically 5% under the measured ones (in Carrier and Wei, arXiv:cond-mat/0403409), while its gaps are usually too narrow, and its spin splittings have had only one test against measurement (Sakano et al., arXiv:1205.3005)."}, "notes": ["The bands, and so the gap, were made self-consistent with spin–orbit coupling, with no atom moved.", "Coordinates of k are in the reciprocal axes of the conventional cell.", "The remaining notes are on the crystal's structure and ground state.", "The gap in r²SCAN is typically 20 to 30% too narrow, by our tests."], "structure": {"cell": {"a": 9.198, "b": 5.416, "c": 4.821}, "sites": [["Si", "8b", 0.1744, 0.1586, 0], ["N", "4a", 0, 0.2578, 0.0669], ["N", "8b", 0.2105, 0.1255, 0.6503], ["H", "4a", 0, 0.4003, 0.2045]], "relaxed_in": "r²SCAN", "starting_structure": "a calculated one from the Alexandria database"}, "values": {"r²SCAN_gap_without_the_coupling_eV": 5.63, "r²SCAN_gap_with_the_coupling_eV": 5.63, "valence_top_at": "near k = (0.33, 0, 0.5)", "conduction_bottom_at": "Γ", "valence_spin_splitting_meV": 0, "conduction_spin_splitting_meV": 0, "conduction_spin_splitting_coefficient_α_eV_Å": "under 0.05"}, "ground_state": {"method": "r²SCAN", "program": "dft", "energy_above_hull_meV_per_atom": 0, "magnetic_order": "none"}, "notes_on_the_results": {"notes": ["Without the coupling, neither edge is a threefold level that lies clear of the other bands, so no split-off energy is given.", "Spins at the valence edge: the band's two branches lie within 1 meV of each other. The edge is a valley away from the k-points at which time reversal makes them meet, so it has no linear coefficient.", "Spins at the conduction edge: the band's two branches lie within 1 meV of each other. Near Γ they have no splitting that is linear in k, or one with a coefficient under 0.05 eV Å."]}, "run_times": {"this_property": ["r²SCAN+SOC single point with band energies (12 atoms, 96 k-points, with a search for the band edges over many further k-points): 13 s on 16 vCPUs (AMD EPYC)."]}}